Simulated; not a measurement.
{"formula": "RaBeCl4", "space_group": "Pnna", "property": "electric field gradients and quadrupole couplings", "method": {"name": "r²SCAN+rVV10", "program": "dft", "known_error": "In our tests on 74 crystals, 83 quadrupole couplings of various elements lay typically 10% from the measured ones, and within 25% four times in five, though small ones can be far off."}, "notes": ["The gradients are for atoms at rest. Vzz is the tensor's principal value of largest size. A coupling is the size of eQVzz/h, for the isotope's tabulated quadrupole moment Q (Stone, IAEA, INDC(NDS)-0833, 2021). A site's number counts its element's sites in the structure's order.", "We haven't compared a gradient at Ra with measurement, so the known error doesn't cover it.", "The values leave out spin–orbit coupling.", "The remaining notes are on the crystal's structure and ground state.", "Nearly all the compounds of Ra from which the hull is built are copies of like elements' compounds, so a missing competing phase is likelier than usual.", "The gap of a halide in r²SCAN+rVV10 is typically 25 to 35% too narrow, by our tests."], "structure": {"cell": {"a": 6.996, "b": 9.974, "c": 9.387}, "sites": [["Ra", "4d", 0.1828, 0.25, 0.25], ["Be", "4c", 0.25, 0, 0.6854], ["Cl", "8e", 0.0192, 0.036, 0.8131], ["Cl", "8e", 0.187, 0.6629, 0.9344]], "relaxed_in": "r²SCAN+rVV10", "starting_structure": "a guess, made by putting other elements into another crystal's structure, with its cell estimated from like compounds, by learned potentials and a fit to DFT's volumes"}, "values": {"sites": {"Ra": {"Vzz_1e21_V_per_m2": 9.36, "asymmetry": 0.16}, "Be": {"Vzz_1e21_V_per_m2": -0.027, "asymmetry": 0.01, "isotope": "9Be", "quadrupole_coupling_size_MHz": 0.034, "highest_NQR_line_MHz": 0.017}, "Cl1": {"Vzz_1e21_V_per_m2": 8.33, "asymmetry": 0.25, "Vzz_axis": "towards a neighbouring Be", "isotope": "35Cl", "quadrupole_coupling_size_MHz": 16.5, "highest_NQR_line_MHz": 8.31}, "Cl2": {"Vzz_1e21_V_per_m2": 8.84, "asymmetry": 0.52, "Vzz_axis": "towards a neighbouring Be", "isotope": "35Cl", "quadrupole_coupling_size_MHz": 17.5, "highest_NQR_line_MHz": 9.11}}}, "ground_state": {"method": "r²SCAN+rVV10", "program": "dft", "energy_above_hull_meV_per_atom": 0, "magnetic_order": "none"}, "notes_on_the_results": {"notes": ["By Löwdin's projections, Cl1's p orbital along the axis of Vzz holds 1.69 electrons, and the two across it 1.86 each on average; Cl2's p orbital along the axis of Vzz holds 1.69 electrons, and the two across it 1.86 each on average. These counts move charge from anions to cations, so they compare only between sites with like neighbours, and to about 0.03 electron. In our tests an imbalance of under 0.2 electron followed the gradient poorly."]}, "run_times": {"this_property": ["r²SCAN+rVV10 single point with electric field gradients (24 atoms, 72 k-points): 44 s on 16 vCPUs (Intel Xeon).", "r²SCAN+rVV10 single point (24 atoms, 72 k-points): 54 s on 16 vCPUs (Intel Xeon).", "Together these used 26 vCPU-minutes."]}}